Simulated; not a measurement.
{"formula": "Fe3Al2Si", "space_group": "P-3m1", "property": "orbital make-up of the electronic states", "method": {"name": "r²SCAN, with Löwdin's projections of the states", "program": "our DFT code", "known_error": "In our tests on 61 crystals, our DFT code and VASP agreed within 0.05 eV on a centre and 1 point on a share nine times in ten, but another choice of orbitals often changes a share by 10 to 60% of itself, and typically moves a centre by 0.1 eV, or by 0.3 for an early metal's d and 0.7 for a metal's p."}, "notes": ["Our DFT code projects the states on free atoms' orbitals, made orthogonal by Löwdin's method, and our own script averages over energy, so counts and shares are approximate.", "A shell's centre is the mean energy of the middle 80% of its filled states, over all its element's atoms, and its marks are the means around their 10% and 90% points. Its count includes its share of the bonds, so a formally empty shell has one too.", "Energies are from the Fermi level, and states are counted down to −12 eV, or −17 for Al 3p and Si 3p. A shell may have gaps between its marks, so its centre is a mean and needn't be a level. Weight in a distant band can pull a mark far out, and the centre too.", "Densities of states are of both spins, and are converged to about 5%, except beside narrow peaks and in dips. Those at the Fermi level are averaged over about 0.1 eV, so beside a steep edge they take in its tail.", "The rest of the states lies in shells that aren't named, such as most elements' outer s, or in no orbital, as between the atoms. Most metals' empty p shells aren't projected on, so their neighbours' counts and shares take in part of that weight.", "The remaining notes are on the crystal's structure and ground state.", "r²SCAN puts the magnetic metals Cr, Fe and Co too low in energy beside many of their compounds, so one that has been made can seem unstable, most of all where that element is among its competing phases.", "r²SCAN can give a metal moments that are too large, or that the real one lacks, and can choose the wrong order."], "caution": "The crystal's structure or ground state is in some doubt; see the notes after the results.", "structure": {"cell": {"a": 3.974, "c": 4.907}, "sites": [["Fe", "1a", 0, 0, 0], ["Fe", "2d", "1/3", "2/3", 0.3474], ["Al", "2d", "1/3", "2/3", 0.8432], ["Si", "1b", 0, 0, 0.5]], "relaxed_in": "r²SCAN", "starting_structure": "a calculated one from the Alexandria database"}, "values": {"filled_shells": {"Fe 3d": {"electrons_per_atom": 7.1, "centre_eV": -1.76, "lower_mark_eV": -4.3, "upper_mark_eV": -0.4}, "Al 3p": {"electrons_per_atom": 2.3, "centre_eV": -4.42, "lower_mark_eV": -9.2, "upper_mark_eV": -1.3}, "Si 3p": {"electrons_per_atom": 2.9, "centre_eV": -4.74, "lower_mark_eV": -7.7, "upper_mark_eV": -1.9}}, "states_at_the_fermi_level_per_eV_per_atom": 0.46, "mean_states_per_eV_per_atom_in_ranges_from_the_fermi_level": {"−1.5 to 0 eV": 1.27, "−0.3 to 0 eV": 0.81, "0 to 0.3 eV": 0.4, "0 to 1.5 eV": 0.46}, "shares_at_the_fermi_level_percent": {"Fe 3d": 84, "Al 3p": 6, "Si 3p": 4, "the rest": 7}, "states_at_the_fermi_level_per_eV_per_atom_of_its_element": {"Fe 3d": 0.77, "Al 3p": 0.081, "Si 3p": 0.098}}, "ground_state": {"method": "r²SCAN", "program": "our DFT code", "energy_above_hull_meV_per_atom": 66, "magnetic_order": "antiferromagnetic", "kind_of_order_is_decided_in_this_method": false}, "notes_on_the_results": {"notes": ["Within 1.5 eV of the Fermi level the density of states, per eV and atom and averaged over about 0.1 eV, is highest (1.86) at −1.00 eV. It stays above half of that from −1.98 to −0.23 eV. Within 1.5 eV of the Fermi level it is lowest (0.24) at +0.70 eV.", "The remaining notes are on the crystal's structure and ground state.", "The magnetic order is undecided, since the lowest states are too close to rank with confidence.", "In its magnetic order, a distortion strains the crystal by up to 1.7% and shifts atoms by up to 0.05 Å, which is averaged out in the structure that is given."]}, "run_times": {"this_property": ["Our DFT code, r²SCAN single point with density of states (12 atoms, 315 k-points, 2,380-point k-mesh for the density of states, spin-polarised): 46 s on 16 vCPUs (AMD EPYC)."]}}